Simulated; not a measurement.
{"formula": "CaAu10Zn2", "space_group": "Fmmm", "property": "plasma frequency and Fermi velocity", "method": {"name": "r²SCAN", "program": "The DFT code and BoltzTraP2 26.3.1", "known_error": "In our tests on 28 metals, its plasma frequencies missed the measured ones by 13% in the median and were mostly too high, most of all in the magnets Fe and FeSn, at 1.7 and 2.6 times the measured."}, "notes": ["BoltzTraP2 interpolated the bands from 7480 irreducible k-points. The sums over the Fermi surface are at 300 K, without spin–orbit coupling. The plasma frequency is Drude's, unscreened. All electrons are taken to have one mean free path λ, which isn't calculated. Correlations that make electrons heavier are left out."], "values": {"plasma_frequency_eV": 5.31, "rms_fermi_velocity_1e5_m_per_s": 8.35, "resistivity_times_mean_free_path_1e-16_ohm_m2": 15.2, "lowest_plasma_frequency_eV": 5.05, "highest_plasma_frequency_eV": 5.51, "resistivity_times_mean_free_path_along_best_axis_1e-16_ohm_m2": 13.5, "resistivity_times_mean_free_path_along_worst_axis_1e-16_ohm_m2": 16.7}, "structure": {"cell": {"a": 5.482, "b": 13.308, "c": 13.083}, "sites": [["Ca", "4a", 0, 0, 0], ["Au", "8e", 0.25, 0.25, 0], ["Au", "16m", 0, 0.1046, 0.3881], ["Au", "16m", 0, 0.1622, 0.1757], ["Zn", "8d", 0.25, 0, 0.25]], "relaxed_in": "r²SCAN", "starting_structure": "a calculated one from the Alexandria database"}, "ground_state": {"method": "r²SCAN", "program": "dft", "energy_above_hull_meV_per_atom": 22, "magnetic_order": "none"}, "notes_on_the_results": {"notes": ["The plasma frequency is 5.51 eV along a, 5.36 along c and 5.05 along b, with a root mean square of 5.31. On their own k-mesh, these sums have 0.28 states per eV and atom at the Fermi level.", "The resistivity times λ is 13.5 × 10⁻¹⁶ Ω m² along a, 15.9 along c and 16.7 along b, with a harmonic mean of 15.2."]}, "run_times": {"this_property": ["r²SCAN single point with band energies, 24 runs (13 atoms, 180 k-points): from 12 s (bands at 69 k-points) to 42 s (bands at 709 k-points) on 16 vCPUs (AMD EPYC), summing to 13 min.", "BoltzTraP2, band interpolation and Boltzmann transport, 5 runs (13 atoms, 6 bands): from 8 s (69 irreducible k-points) to 55 s (2,835 irreducible k-points) on 4 vCPUs (Intel Xeon), summing to 98 s.", "BoltzTraP2, band interpolation and Boltzmann transport (13 atoms, 6 bands, 7,480 irreducible k-points): 3.0 min on 32 vCPUs (Intel Xeon).", "Together these used 5.1 vCPU-hours."]}}